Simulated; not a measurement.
{"formula": "ZnSe", "space_group": "F-43m", "property": "point defect", "of": {"defect": "W on Zn's site"}, "method": {"name": "r²SCAN supercell at one k-point, searched from several starting structures in PBEsol, corrected for its size, and set against HSE06's band edges, with the energies of the states that are stable or nearly so from a larger supercell of 128 atoms", "program": "VASP 6.6.1, with our DFT code for the band edges and the permittivity, and pydefect 0.10.1 for the correction", "known_error": "Twenty-nine levels of Ti to Cu, nearly all in tetrahedral semiconductors, were 0.2 eV from measured ones on average, but both in gaps of over 3.5 eV were 0.8 too high; formation energies were 0.5 eV off for Schottky and Frenkel pairs, nearly all in halides, and a like calculation of neutral oxygen vacancies was 0.8 eV off; those tests had no larger supercell and no 4d or 5d guest."}, "notes": ["Spin–orbit coupling is left out, though it is strong in the 5d shell of W, so any level or spin that involves that shell is less sure.", "The remaining notes are on the crystal's structure and ground state.", "The gap in r²SCAN is typically 20 to 30% too narrow, by our tests."], "caution": "Some of these results are doubtful; see the notes after them.", "structure": {"cell": {"a": 5.666}, "sites": [["Zn", "4a", 0, 0, 0], ["Se", "4c", 0.25, 0.25, 0.25]], "relaxed_in": "r²SCAN", "starting_structure": "a measured one from the Crystallography Open Database"}, "values": {"host_band_gap_eV": 2.42, "stable_charges": [2, 1, 0], "transition_levels": [{"charges": "+2/+1", "above_valence_band_eV": 1.25, "below_conduction_band_eV": 1.16}, {"charges": "+1/0", "above_valence_band_eV": 1.97, "below_conduction_band_eV": 0.44}], "formation_energy_with_fermi_level_at_valence_band_top_eV": {"+4": 1.65, "+3": 1.21, "+2": 1.02, "+1": 2.27, "0": 4.25, "-1": 7.19}, "formation_energy_with_fermi_level_in_mid_gap_eV": 3.44, "growth_for_these_energies": {"favours_the_defect": "most", "chemical_potentials_from_elements_at_0_K_eV": {"W": 0.0, "Zn": -0.78}, "in_equilibrium_with": ["elemental W", "solid WSe₂ from the Materials Project"]}, "unpaired_electrons": {"+2": 2, "+1": null, "0": null}, "capture_of_a_carrier": {"charge_before": 1, "captures": "hole", "zero_phonon_line_eV": 1.25, "relaxation_energy_eV": 0.43, "mean_phonon_energy_meV": 22, "huang_rhys_factor": 19.7, "classical_barrier_to_nonradiative_capture_eV": 0.4, "emission_peak_if_radiative_eV": 0.82, "emission_width_at_300_K_eV": 0.36}}, "ground_state": {"method": "r²SCAN", "program": "our DFT code", "energy_above_hull_meV_per_atom": 0, "magnetic_order": "none"}, "notes_on_the_results": {"notes": ["Charges from +4 to −2 were calculated, in a supercell of 54 atoms whose images lie 12.0 Å apart. There, at one mean-value k-point, away from Γ, VASP relaxed 30 defect structures with PBEsol, and then, with r²SCAN, the best at each charge that the defect held. A relaxation stops, often at its first step in the second functional, once it is predicted to gain under 4 meV more in the first or 8 meV in the second, and that gain is counted. One that runs out of steps may have up to 50 meV left. The size correction (after Kumagai and Oba) uses a static permittivity of 9.5.", "Aligned by the mean electrostatic potential, HSE06's valence-band top lies 0.33 eV below r²SCAN's, and its conduction-band bottom 0.22 eV above r²SCAN's, whose gap is 1.86 eV with the supercell's settings. Unless it is said below, a deep level stays put while those edges move, so its depth changes by that edge's shift.", "With r²SCAN, VASP also relaxed the states that are stable or nearly so in a larger supercell, of 128 atoms whose images lie 16.0 Å apart, and corrected them likewise. That changed their energies by −0.02 eV at +3, +0.04 eV at +2, +0.07 eV at +1 and +0.03 eV at 0. The results include those changes, while the structures, the relaxation that follows a capture and any other state's energy are the first cell's. Counting from the valence-band top, the first cell alone gave (+2/+1) at 1.22 eV; (+1/0) at 2.02 eV.", "At a charge of +2, with two unpaired electrons and 90% of the atoms' spin on one W, it has 4 Se at 2.45 Å, where Zn had 4 Se at 2.45 Å. At a charge of +1, with three unpaired electrons and 89% of the atoms' spin on one W, it has 4 Se at 2.49 Å, where Zn had 4 Se at 2.45 Å. At a charge of 0, it has 4 Se at 2.47 Å, where Zn had 4 Se at 2.45 Å.", "At a charge of +1 the defect can capture a hole from the valence-band top, which frees 1.25 eV. The atoms then move, by 3.6 amu^½ Å in mass-weighted distance, and give 0.43 eV to phonons, so the emission peaks at 0.82 eV. Of that relaxation, 0.14 eV is the correction for the cell's size, mostly for the ions' polarisation beyond it. The motion and its forces are only those within the cell. By the forces that set off that motion, the phonons' mean energy is 22 meV, and so the Huang–Rhys factor is 20. That makes the band 0.23 eV wide at half its height in the cold, and 0.36 eV at 300 K. The two states' parabolas cross 0.40 eV up, which is the classical barrier to capture without light. Any error in HSE06's gap passes into these energies. Stiff modes rule the phonons' mean energy, so the Huang–Rhys factor is a lower bound. This isn't the light of a transition within W's own d or f shells, which wasn't calculated. In our tests in GaN, this method's emission peaks were 0.15 to 0.9 eV too low.", "Where W has a partly filled d or f shell, its levels are less sure, since r²SCAN misplaces such a shell. The spin isn't settled, since in the first supercell, with one unpaired electron the charge of +1 lies only about 0.08 eV higher than with three; and with two unpaired electrons the charge of 0 lies only about 0.13 eV higher than with none.", "With the Fermi level at the valence-band top, the formation energy is 10.71 eV at a charge of −2. By these runs that charge is never stable, and in a larger cell the defect may not keep it.", "The size correction reaches 2.9 eV in the first supercell, so the energy at a charge of +4 and +3 is less sure. Each charge's spin was chosen at a k-point that splits degenerate levels, and in PBEsol unless another came close there, so a higher one may be the true one. Only the nearest neighbours are listed, so longer bonds may be left out. HSE06 often makes so wide a gap too narrow, by a few tenths of an eV or, in the widest, by over 2 eV, so levels may lie further from one edge or both than is given, and one just inside the true gap may be missed. The edges' error also passes into the formation energies of charged states, and of those with a shallow or localised carrier.", "The functionals r²SCAN, HSE06 and DD-RSH-CAM agree that this defect can turn positive (a donor level), and that it is stable at a charge of +2, +1 and 0. A level counts here however deep it is, and needn't dope the crystal. Of the levels that can be compared, (+2/+1) differs most: r²SCAN, HSE06 and DD-RSH-CAM put it 52%, 49% and 46% of the way up their gaps, and differ by 6% of the gap. These results aren't independent: each hybrid starts from r²SCAN's structures and spins and tries no other charge, and r²SCAN takes HSE06's band edges.", "Across a series of dopants on Zn's site in this crystal, r²SCAN, HSE06 and DD-RSH-CAM mostly agree on the trend of the levels that all three give as values. Among 9 dopants, 42 pairs of those levels have the same charges and lie at least 5% of the gap apart in some functional, and all three put 40 of these pairs in the same order. That leaves out any level that one of them doesn't settle, on which they may agree less. On whether a dopant can turn positive, negative, both or neither anywhere in the gap, they agree for 8 of the 11 whose stable charges all three give."]}, "run_times": {"this_property": ["Our DFT code, r²SCAN single point (2 atoms, 6×6×6 k-mesh): 4 s on 4 vCPUs (Intel Xeon).", "Our DFT code, HSE06 single point (2 atoms, 6×6×6 k-mesh): 4 s on 16 vCPUs (Intel Xeon).", "Our DFT code, r²SCAN single point with band energies (2 atoms, 7×7×7 k-mesh, bands at 4 k-points): 4 s on 4 vCPUs (Intel Xeon).", "Our DFT code, r²SCAN DFPT Γ-point phonons, permittivity and Born charges with their ground state (2 atoms, 7×7×7 k-mesh, 10×10×10 k-mesh for the density and further k-points of its own for the field's response): 21 s on 4 vCPUs (Intel Xeon).", "pydefect, finite-size charge corrections, 38 runs: 1 to 3 s each on 4 vCPUs, summing to 77 s.", "Its runs, timed or not, include those on the perfect crystal, and any on an element, but not those behind its hull of competing phases."]}}